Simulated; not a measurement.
{"formula": "Ti(SeO3)2", "space_group": "P2_1/c", "property": "point defect", "of": {"defect": "Ta on Ti's site"}, "method": {"name": "HSE06 supercell at one k-point, with the atoms held where r²SCAN left them after a search in PBEsol, and corrected for its size", "program": "VASP 6.6.1, with our DFT code for the band gap and the permittivities, and pydefect 0.10.1 for the correction", "known_error": "Twenty donors' levels were 0.13 eV from measured ones on average, but the eight deeper than 0.1 eV were 0.3 off and the worst 1.2."}, "notes": ["Charges from +1 to −1 were calculated, in a supercell of 54 atoms whose images lie 9.6 Å apart. There, at one mean-value k-point, away from Γ, VASP relaxed eight defect structures with PBEsol, and then, with r²SCAN, the best at each charge that the defect held. A relaxation stops, often at its first step in the second functional, once it is predicted to gain under 4 meV more in the first or 8 meV in the second, and that gain is counted. One that runs out of steps may have up to 50 meV left. The size correction (after Kumagai and Oba) uses a static permittivity of 20 to 33 by axis.", "Where Ta has a partly filled d or f shell, its levels are less sure, since its structures and spins are r²SCAN's, and a hybrid too can misplace such a shell.", "Only the nearest neighbours are listed, so longer bonds may be left out.", "In such a compound of Ti, HSE06's gap may be too wide as well as too narrow, and the levels' depths err with it.", "The remaining notes are on the crystal's structure and ground state.", "The gap in r²SCAN is typically 20 to 30% too narrow, by our tests."], "caution": "Some of these results are doubtful; see the notes after them.", "structure": {"cell": {"a": 4.772, "b": 8.333, "c": 6.846, "beta": 110.92}, "sites": [["Ti", "2a", 0, 0, 0], ["Se", "4e", 0.3655, 0.1419, 0.6786], ["O", "4e", 0.1003, 0.053, 0.7526], ["O", "4e", 0.26, 0.1615, 0.1715], ["O", "4e", 0.3342, 0.6538, 0.5931]], "relaxed_in": "r²SCAN", "starting_structure": "a measured one from the Crystallography Open Database"}, "values": {"host_band_gap_eV": 4.03, "stable_charges": null, "transition_levels": [{"charges": "+1/0", "above_valence_band_eV": null, "below_conduction_band_eV": null}]}, "ground_state": {"method": "r²SCAN", "program": "our DFT code", "energy_above_hull_meV_per_atom": 0, "magnetic_order": "none"}, "notes_on_the_results": {"notes": ["VASP then ran HSE06 on two of the defect's structures and on the perfect cell, with the atoms held. Those are the states that were stable in r²SCAN or might become so, and the hybrid hasn't tested any other charge. The valence-band top is the perfect cell's highest level, moved by r²SCAN's step from its k-point to the true top, and the gap of 4.0 eV is HSE06's by our DFT code.", "The study in r²SCAN has these doubts. An electron traps itself beside it by 0.58 eV, and in the perfect crystal by 0.46 eV, so the defect hardly binds it, and the energy and levels at a charge of 0 aren't counted. The hybrid ran only on its structures, so a level beside a charge of 0 isn't settled here either.", "As the Fermi level rises through the gap, the defect's charge seems to go from +1 to 0. (+1/0) isn't settled, and came out 3.49 eV above the valence-band top and 0.54 eV below the conduction-band bottom. No negative state was found to be stable in the gap (but no starting structure put a second electron into the first one's distortion).", "Counting from the valence-band top, the study from r²SCAN's energies, in the same gap, has (+1/0) at 3.45 eV. That study's energy at a charge of 0 isn't plain r²SCAN's, whose self-interaction tends to spread a carrier. The trapped electron's energy is taken from its orbital, as calculated in the same structure without that carrier. Not all of that study's levels are settled.", "At a charge of +1, it has 6 O at 1.94 to 1.99 Å, where Ti had 6 O at 1.92 to 1.97 Å. At a charge of 0, with one unpaired electron and 90% of the atoms' spin on one Ti, it has 6 O at 1.94 to 2.01 Å, where Ti had 6 O at 1.92 to 1.97 Å.", "With self-interaction taken out, the study in r²SCAN traps an electron 0.58 eV from the conduction-band bottom, at a charge of 0. Methods can differ by half an eV or more on such a carrier, even on one structure."]}, "run_times": {"this_property": ["Our DFT code, r²SCAN single point (18 atoms, 40 k-points): 12 s on 4 vCPUs (AMD EPYC).", "Our DFT code, HSE06 single point with band energies (18 atoms, 40 k-points, bands at 5 k-points): 81 s on 16 vCPUs (AMD EPYC).", "Our DFT code, r²SCAN single point with band energies (18 atoms, 90 k-points, bands at 4 k-points): 23 s on 4 vCPUs (Intel Xeon).", "Our DFT code, r²SCAN DFPT Γ-point phonons, permittivity and Born charges with their ground state (18 atoms, 60 k-points, further k-points of its own for the field's response): 32 s on 16 vCPUs (AMD EPYC).", "pydefect, finite-size charge corrections, 16 runs: 2 to 3 s each on 4 vCPUs, summing to 33 s.", "Its runs, timed or not, include those on the perfect crystal, and the semilocal search for the defect's structures."]}}